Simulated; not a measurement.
{"formula": "LaYNBr3", "space_group": "C2/m", "property": "effective masses", "method": {"name": "r²SCAN+rVV10 without spin–orbit coupling or phonons, as the bare bands' conductivity masses, averaged over each edge's carriers at 300 K", "program": "The DFT code and BoltzTraP2 26.3.1", "known_error": "In our tests against HSE06 with spin–orbit coupling, r²SCAN's mean masses were 8% off for the electrons of 12 semiconductors and 13% off for the holes of nine, which were mostly too light."}, "notes": ["A carrier's mass is the harmonic mean over directions.", "The distance to the next band is the least at one k-point, among the states within 0.1 eV of the edge.", "Values are capped at 50 mₑ. A heavier mass is only rough, and the interpolation's noise can make it far too light.", "Coordinates of k are in the reciprocal axes of the conventional cell.", "The remaining notes are on the crystal's structure and ground state.", "The gap of a halide in r²SCAN+rVV10 is typically 25 to 35% too narrow, by our tests."], "structure": {"cell": {"a": 16.925, "b": 3.999, "c": 11.217, "beta": 119.67}, "sites": [["La", "4i", 0.1331, 0, 0.2874], ["Y", "4i", 0.4181, 0, 0.0424], ["N", "4i", 0.4303, 0, 0.8517], ["Br", "4i", 0.0585, 0, 0.7534], ["Br", "4i", 0.2222, 0, 0.1101], ["Br", "4i", 0.3429, 0, 0.4828]], "relaxed_in": "r²SCAN+rVV10", "starting_structure": "a calculated one from the Open Quantum Materials Database"}, "values": {"electron_mass_mₑ": 1.6, "electron_masses_by_direction_mₑ": {"along b": 1.1, "at 8° from a": 1.4, "at 8° from the normal to the ab plane": 5.2}, "electron_mass_within_layers_mₑ": 1.8, "electron_density_of_states_mass_mₑ": 1.6, "effective_density_of_conduction_states_at_300_K_per_cm3": 5.3e+19, "conduction_bottom_at": "zone-boundary point k = (1, 0, 0)", "distance_to_the_next_conduction_band_eV": 1.21, "hole_mass_mₑ": 2.4, "hole_masses_by_direction_mₑ": {"along b": 0.8, "along c": "over 50", "normal to the bc plane": "over 50"}, "hole_mass_within_layers_mₑ": 1.6, "hole_density_of_states_mass_mₑ": 6.3, "effective_density_of_valence_states_at_300_K_per_cm3": 4e+20, "valence_top_at": "zone-boundary point k = (0.5, 0.5, 0)", "distance_to_the_next_valence_band_eV": 0.31}, "ground_state": {"method": "r²SCAN+rVV10", "program": "dft", "energy_above_hull_meV_per_atom": 42, "magnetic_order": "none"}, "notes_on_the_results": {"notes": ["Holes, whose edge lies at the zone-boundary point k = (0.5, 0.5, 0): 0.80 mₑ along b, 100 along c and 2600 normal to the bc plane, with a harmonic mean of 2.37. Within the layers the mass runs from 0.80 mₑ along b to 210 at 17° from the normal to the ab plane, with a harmonic mean of 1.59, or 1.57 with the heavier counted as 50. Their density-of-states mass, with all bands and valleys, is 6.29 mₑ. At the edge's own wavevector, the next band lies 0.42 eV lower. Among the states within 0.1 eV of the edge, that vertical distance falls to about 0.31 eV."]}, "run_times": {"this_property": ["r²SCAN+rVV10 single point with band energies, 5 runs (12 atoms, 36 k-points): from 13 s (bands at 60 k-points) to 37 s (bands at 320 k-points) on 16 vCPUs (Intel Xeon), summing to 1.8 min.", "r²SCAN+rVV10 single point with band energies (12 atoms, 36 k-points, bands at 1 k-point): 11 s on 4 vCPUs (Intel Xeon).", "BoltzTraP2, band interpolation and Boltzmann transport (12 atoms, 3 bands, 539 irreducible k-points): 4 s on 4 vCPUs (AMD EPYC).", "Together these used 30 vCPU-minutes."]}}